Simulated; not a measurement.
{"material": "amorphous Si₀.₈Al₀.₂O₁.₉ on monolayer MoSe₂", "family": "amorphous insulators on monolayer channels", "design": {"channel": "MoSe2", "host": "Si", "guest": "Al", "share": 0.2, "nitrogen": 0}, "what": "one periodic stack of amorphous Si₀.₈Al₀.₂O₁.₉ and monolayer MoSe₂, with two interfaces", "formula": "Al10Mo12H8O99Se24Si40", "method": "A stack is periodic, with one perfect trigonal prismatic sheet of 12 formula units between the two faces of a film of the insulator. The film was melted and quenched alone by the learned potential PET-MAD, with every mass set to 25 u, and four hydrogens on each face, which extra anions balance (two H₂O in an oxide). Restraints kept it within 21 Å, the anions apart, and each hydrogen on an anion near its face. That potential, with D3's dispersion, laid the sheet on the film and set the stack's height. Then r²SCAN+rVV10 relaxed its atoms for up to about eight steps at Γ, and r²SCAN at one other k-point lined up the sheet and the film's middle by the potentials at their atoms. The insulator's edges are medians over 6 cells of the glass alone, which PET-MAD quenched and r²SCAN relaxed. They are from PBE0 with 1/ε∞ of exact exchange, in one snapshot of PET-MAD's zero-point and 300 K vibrations. The sheet is cut from the 2H crystal, as r²SCAN+rVV10 relaxes that. Its edges are the free sheet's in HSE06, each moved as spin–orbit coupling moves r²SCAN's. The code is our DFT code, but for the crystal, the spin–orbit shifts and the glass's ε∞, which are VASP's.", "check_against_measurements": {"summary": "This method failed its check, against 20 barriers for holes by photoemission on MoS₂ and WS₂ of one or more layers. A change of insulator was 1.31 eV off (root mean square), where 0.5 was allowed and predicting no change gives 1.28. The values were 1.0 eV off, and the worst, one each of TiO₂ and ZnO, 2.5 eV. Three changes of channel on silica were 0.95 eV off, against 0.57. Six conduction edges by internal photoemission were from 0.4 eV too low to 1.4 eV too high. These figures are from before hydrogen was tethered to the anions in the melt. The channel's gap, which the barrier for electrons subtracts, is unchecked, as are the density, the permittivity and the bonds.", "properties": {}}, "caveats": ["The barriers rest on the dipoles of the film's faces, which the potential and the assumed amount of hydrogen set, and the standard errors leave that out. The potential feels no long-range field, and nothing keeps a film unpolarised. So a stack's barriers are for the film's middle, between faces whose own can differ by 2 eV. An insulator that is grown on a sheet may meet it quite differently, and its screening of the sheet's gap isn't included.", "A stack has a gap if r²SCAN gives it over 0.3 eV at its one k-point. The others are averaged in, and the mean is unsound if they are the majority.", "By our own rule, a cell is partly crystallised if its cations' strongest Bragg peak is over half a perfect crystal's. Glassy ones have 0.15 to 0.4 of it, and some lie between.", "The hybrid's gaps of these glasses can miss those of real films by about 2 eV either way. Silica's is 9.9 eV against a measured 8.9 (Afanas'ev and Stesmans, 2000).", "The quick quench leaves defects in some films, such as molecules of water, or silicon with under four anions."], "this_stack": {"electron_barrier_ev": 2.553, "hole_barrier_ev": 4.625, "r2scan_gap_at_one_k_point_ev": 2.002}, "mean_of_all_stacks": {"electron_barrier_ev": 2.297, "hole_barrier_ev": 4.881, "percent_with_a_gap": 100.0}, "partly_crystallised": false, "strongest_bragg_peak_of_the_cations": 0.262, "closest_pair_across_without_hydrogen": {"atoms": "Se–O", "angstrom": 2.89}, "hydrogens_on_no_anion": 0, "oxygens_with_two_or_more_hydrogens": 0, "silicons_with_under_four_anions": 0, "quench_ps": 13.8, "structure_from_learned_potential": {"lattice_angstrom": [[11.46, 0.0, 0.0], [-5.73, 9.924, 0.0], [0.0, 0.0, 29.327]], "sites_fractional": [["Mo", 0.1782, 0.6872, 0.0577], ["Se", 0.8437, 0.3528, 0.0008], ["Se", 0.8453, 0.353, 0.1137], ["Mo", 0.344, 0.0187, 0.058], ["Se", 0.0112, 0.6863, 0.0011], ["Se", 0.0109, 0.6868, 0.1141], ["Mo", 0.1782, 0.1864, 0.0574], ["Se", 0.8444, 0.8526, 0.0009], ["Se", 0.843, 0.8522, 0.113], ["Mo", 0.3453, 0.5204, 0.0577], ["Se", 0.0119, 0.1864, 0.0006], ["Se", 0.011, 0.1883, 0.1124], ["Mo", 0.5106, 0.8529, 0.0579], ["Se", 0.1794, 0.5214, 0.0012], ["Se", 0.1774, 0.5197, 0.1139], ["Mo", 0.5117, 0.3523, 0.0583], ["Se", 0.1783, 0.0195, 0.0013], ["Se", 0.1765, 0.0194, 0.114], ["Mo", 0.6771, 0.6857, 0.0573], ["Se", 0.3467, 0.3536, 0.0019], ["Se", 0.344, 0.3529, 0.1141], ["Mo", 0.8442, 0.0195, 0.0571], ["Se", 0.511, 0.6868, 0.0013], ["Se", 0.5114, 0.6867, 0.1141], ["Mo", 0.6775, 0.1857, 0.0576], ["Se", 0.3447, 0.8532, 0.0014], ["Se", 0.3441, 0.8526, 0.1145], ["Mo", 0.8449, 0.5197, 0.0576], ["Se", 0.5102, 0.1855, 0.0017], ["Se", 0.5112, 0.1851, 0.1144], ["Mo", 0.0109, 0.8528, 0.0575], ["Se", 0.6772, 0.5183, 0.0014], ["Se", 0.6787, 0.5206, 0.1142], ["Mo", 0.0116, 0.3541, 0.0567], ["Se", 0.6768, 0.019, 0.0011], ["Se", 0.6787, 0.0196, 0.114], ["O", 0.2266, 0.3848, 0.6495], ["O", 0.9244, 0.1355, 0.414], ["O", 0.405, 0.9888, 0.5189], ["Si", 0.5819, 0.6094, 0.8689], ["Si", 0.5736, 0.272, 0.7609], ["O", 0.0276, 0.1036, 0.5626], ["O", 0.4943, 0.2844, 0.3087], ["Al", 0.3963, 0.6182, 0.5238], ["O", 0.5687, 0.4629, 0.8596], ["Si", 0.8238, 0.0461, 0.7439], ["O", 0.0458, 0.9451, 0.777], ["O", 0.2377, 0.0723, 0.5328], ["O", 0.2478, 0.0903, 0.3353], ["O", 0.6596, 0.4817, 0.5114], ["O", 0.0544, 0.6847, 0.3908], ["O", 0.7299, 0.0511, 0.7027], ["Si", 0.6103, 0.5269, 0.7062], ["Si", 0.7566, 0.2351, 0.5857], ["Si", 0.9214, 0.3374, 0.7573], ["Si", 0.8802, 0.5802, 0.7971], ["O", 0.2129, 0.0956, 0.7138], ["O", 0.8239, 0.1466, 0.5734], ["O", 0.1618, 0.2157, 0.4771], ["Al", 0.7497, 0.0451, 0.4453], ["Si", 0.1034, 0.7365, 0.6091], ["O", 0.3673, 0.0339, 0.6021], ["O", 0.1972, 0.8297, 0.6498], ["Si", 0.2886, 0.3671, 0.4592], ["Si", 0.1998, 0.3718, 0.7788], ["O", 0.0554, 0.5632, 0.5204], ["Si", 0.8182, 0.8067, 0.4493], ["O", 0.7504, 0.5748, 0.6792], ["Si", 0.4942, 0.4266, 0.3081], ["O", 0.2103, 0.355, 0.9082], ["Si", 0.2828, 0.4896, 0.8762], ["O", 0.3124, 0.7396, 0.2795], ["O", 0.302, 0.4316, 0.7366], ["O", 0.8057, 0.744, 0.4988], ["O", 0.2538, 0.404, 0.4088], ["Si", 0.9131, 0.9334, 0.2407], ["Si", 0.8763, 0.0552, 0.55], ["O", 0.4764, 0.148, 0.3814], ["O", 0.1589, 0.4686, 0.2646], ["Si", 0.6787, 0.6249, 0.5268], ["Si", 0.3185, 0.0432, 0.7273], ["O", 0.7395, 0.6714, 0.4145], ["O", 0.971, 0.9241, 0.4441], ["O", 0.7163, 0.8667, 0.4318], ["O", 0.8208, 0.5256, 0.8479], ["Si", 0.2382, 0.4147, 0.5952], ["O", 0.357, 0.5828, 0.5894], ["O", 0.046, 0.8314, 0.3249], ["O", 0.1537, 0.2132, 0.7834], ["O", 0.8938, 0.3162, 0.7025], ["O", 0.2197, 0.6144, 0.425], ["O", 0.3484, 0.7339, 0.522], ["O", 0.8487, 0.1774, 0.7765], ["Si", 0.407, 0.1361, 0.3308], ["Si", 0.2049, 0.7463, 0.4119], ["O", 0.7645, 0.8967, 0.7678], ["Si", 0.0911, 0.9884, 0.3233], ["O", 0.4561, 0.6578, 0.3956], ["O", 0.2041, 0.8103, 0.4599], ["O", 0.4411, 0.5842, 0.8898], ["Si", 0.0967, 0.0858, 0.7488], ["O", 0.7056, 0.7942, 0.3378], ["Si", 0.7303, 0.7876, 0.6057], ["O", 0.2815, 0.4504, 0.8235], ["O", 0.7024, 0.2047, 0.6382], ["O", 0.588, 0.7594, 0.6253], ["O", 0.9548, 0.7062, 0.6206], ["O", 0.78, 0.9053, 0.5687], ["O", 0.7985, 0.0578, 0.336], ["O", 0.7137, 0.6536, 0.5809], ["Si", 0.7061, 0.7343, 0.7762], ["O", 0.5551, 0.8853, 0.3067], ["O", 0.6158, 0.6553, 0.7323], ["O", 0.0995, 0.392, 0.5731], ["O", 0.2287, 0.8931, 0.748], ["O", 0.8745, 0.4471, 0.7728], ["Si", 0.4321, 0.7077, 0.6294], ["O", 0.3403, 0.3879, 0.3032], ["O", 0.779, 0.9281, 0.2609], ["O", 0.2347, 0.5402, 0.3419], ["O", 0.6319, 0.0198, 0.4879], ["O", 0.8282, 0.8214, 0.65], ["O", 0.6494, 0.2226, 0.7266], ["Al", 0.4101, 0.8834, 0.3223], ["O", 0.6647, 0.3816, 0.4157], ["Si", 0.7062, 0.9143, 0.31], ["O", 0.7024, 0.1504, 0.411], ["O", 0.1023, 0.5967, 0.6072], ["O", 0.4195, 0.1511, 0.7638], ["O", 0.0329, 0.7029, 0.7916], ["O", 0.4198, 0.842, 0.6278], ["Si", 0.9454, 0.1244, 0.3587], ["Si", 0.1823, 0.5913, 0.296], ["Si", 0.2982, 0.5588, 0.3952], ["O", 0.6573, 0.3237, 0.9035], ["Si", 0.8806, 0.7197, 0.6657], ["Si", 0.9964, 0.6787, 0.3406], ["O", 0.6184, 0.6971, 0.8225], ["O", 0.5669, 0.5102, 0.3542], ["O", 0.0485, 0.26, 0.3337], ["Al", 0.5699, 0.3684, 0.4705], ["Si", 0.6067, 0.2118, 0.4136], ["Si", 0.3562, 0.9346, 0.6426], ["O", 0.8681, 0.3915, 0.5783], ["Si", 0.344, 0.4776, 0.6852], ["O", 0.4165, 0.0251, 0.3014], ["O", 0.8745, 0.0654, 0.4935], ["O", 0.9695, 0.0802, 0.723], ["O", 0.1733, 0.8202, 0.5594], ["O", 0.6956, 0.6927, 0.9076], ["O", 0.0466, 0.013, 0.273], ["O", 0.4795, 0.4709, 0.6734], ["Si", 0.5593, 0.0927, 0.5087], ["O", 0.5547, 0.6463, 0.5157], ["O", 0.6299, 0.1916, 0.5519], ["Si", 0.7403, 0.1963, 0.6903], ["O", 0.006, 0.0232, 0.3589], ["O", 0.2907, 0.3292, 0.5686], ["O", 0.5858, 0.5179, 0.2649], ["Al", 0.7122, 0.5285, 0.3799], ["O", 0.1998, 0.5683, 0.8827], ["Al", 0.1984, 0.719, 0.508], ["O", 0.3151, 0.8261, 0.3719], ["Al", 0.0066, 0.0866, 0.4551], ["O", 0.0776, 0.4018, 0.7709], ["Al", 0.6252, 0.7238, 0.3878], ["Si", 0.667, 0.3999, 0.8559], ["Si", 0.0275, 0.4826, 0.567], ["Al", 0.1841, 0.1844, 0.5392], ["O", 0.8389, 0.5765, 0.3415], ["O", 0.0634, 0.62, 0.3045], ["O", 0.8786, 0.7818, 0.2274], ["O", 0.5569, 0.2018, 0.4693], ["O", 0.9593, 0.0247, 0.1943], ["O", 0.9823, 0.7738, 0.7089], ["O", 0.4086, 0.0283, 0.6874], ["O", 0.5862, 0.4099, 0.742], ["Al", 0.1908, 0.3804, 0.3086], ["O", 0.6253, 0.2967, 0.8134], ["Si", 0.0685, 0.8252, 0.7561], ["O", 0.3719, 0.6302, 0.6771], ["O", 0.2909, 0.4733, 0.4941], ["O", 0.8003, 0.6618, 0.781], ["O", 0.4186, 0.351, 0.4564], ["Si", 0.295, 0.9857, 0.553], ["H", 0.0205, 0.1183, 0.2003], ["H", 0.8039, 0.7095, 0.2435], ["H", 0.3849, 0.7341, 0.2644], ["H", 0.5601, 0.4728, 0.2359], ["H", 0.6898, 0.261, 0.9036], ["H", 0.7841, 0.706, 0.902], ["H", 0.1692, 0.5689, 0.9132], ["H", 0.2487, 0.2973, 0.9078]]}, "structure_after_r2scan": {"lattice_angstrom": [[11.46, 0.0, 0.0], [-5.73, 9.924, 0.0], [0.0, 0.0, 29.327]], "sites_fractional": [["Mo", 0.1749, 0.6798, 0.0574], ["Se", 0.8409, 0.3458, 0.0004], ["Se", 0.8423, 0.3463, 0.1136], ["Mo", 0.3415, 0.0127, 0.0577], ["Se", 0.0083, 0.6796, 0.0006], ["Se", 0.0078, 0.6794, 0.1141], ["Mo", 0.175, 0.1793, 0.0571], ["Se", 0.8419, 0.846, 0.0005], ["Se", 0.8388, 0.8433, 0.113], ["Mo", 0.3418, 0.5133, 0.057], ["Se", 0.0083, 0.1791, 0.0002], ["Se", 0.0084, 0.1816, 0.1128], ["Mo", 0.5085, 0.8461, 0.0574], ["Se", 0.1758, 0.5148, 0.0005], ["Se", 0.1749, 0.5127, 0.1138], ["Mo", 0.5093, 0.3455, 0.0576], ["Se", 0.1752, 0.0125, 0.0007], ["Se", 0.1742, 0.0126, 0.1141], ["Mo", 0.6739, 0.6781, 0.0566], ["Se", 0.3437, 0.3461, 0.0012], ["Se", 0.3418, 0.3463, 0.1138], ["Mo", 0.8416, 0.0125, 0.0571], ["Se", 0.508, 0.68, 0.0004], ["Se", 0.5084, 0.679, 0.1138], ["Mo", 0.6748, 0.1788, 0.0574], ["Se", 0.3419, 0.8466, 0.0009], ["Se", 0.3417, 0.8459, 0.1142], ["Mo", 0.8415, 0.5128, 0.0571], ["Se", 0.5076, 0.1781, 0.001], ["Se", 0.5088, 0.179, 0.1144], ["Mo", 0.008, 0.8459, 0.0573], ["Se", 0.6745, 0.5115, 0.0004], ["Se", 0.6754, 0.5131, 0.114], ["Mo", 0.0089, 0.3472, 0.0565], ["Se", 0.6747, 0.0123, 0.0006], ["Se", 0.6758, 0.0125, 0.1141], ["O", 0.2273, 0.3878, 0.6491], ["O", 0.9255, 0.1382, 0.4148], ["O", 0.4043, 0.9905, 0.5187], ["Si", 0.5807, 0.6092, 0.8686], ["Si", 0.5716, 0.2715, 0.7609], ["O", 0.0304, 0.1109, 0.563], ["O", 0.4984, 0.292, 0.3126], ["Al", 0.396, 0.6215, 0.5234], ["O", 0.5693, 0.4643, 0.8578], ["Si", 0.8234, 0.0456, 0.7431], ["O", 0.046, 0.9457, 0.776], ["O", 0.2351, 0.0724, 0.5323], ["O", 0.2497, 0.0962, 0.3361], ["O", 0.6563, 0.4823, 0.5115], ["O", 0.0555, 0.6783, 0.3905], ["O", 0.7286, 0.0508, 0.7022], ["Si", 0.6097, 0.5264, 0.7057], ["Si", 0.7556, 0.234, 0.5863], ["Si", 0.9219, 0.3378, 0.7564], ["Si", 0.88, 0.5798, 0.7966], ["O", 0.2116, 0.0943, 0.7123], ["O", 0.8198, 0.1423, 0.5745], ["O", 0.1624, 0.2186, 0.4773], ["Al", 0.7489, 0.0437, 0.4453], ["Si", 0.1021, 0.7373, 0.6086], ["O", 0.3644, 0.0353, 0.6016], ["O", 0.196, 0.8305, 0.6492], ["Si", 0.2888, 0.3688, 0.4589], ["Si", 0.2008, 0.3727, 0.7779], ["O", 0.0525, 0.5625, 0.5199], ["Si", 0.8185, 0.8089, 0.4494], ["O", 0.7499, 0.5725, 0.6789], ["Si", 0.4981, 0.4339, 0.3103], ["O", 0.2022, 0.3607, 0.908], ["Si", 0.2807, 0.4922, 0.8754], ["O", 0.3158, 0.7435, 0.2805], ["O", 0.3049, 0.4346, 0.7361], ["O", 0.8051, 0.744, 0.4988], ["O", 0.2551, 0.4063, 0.4086], ["Si", 0.9118, 0.9274, 0.2427], ["Si", 0.8778, 0.0566, 0.5504], ["O", 0.4744, 0.1469, 0.383], ["O", 0.1622, 0.4717, 0.265], ["Si", 0.677, 0.6265, 0.5267], ["Si", 0.3176, 0.0431, 0.7268], ["O", 0.745, 0.6738, 0.4144], ["O", 0.9724, 0.9262, 0.4456], ["O", 0.7174, 0.8672, 0.4311], ["O", 0.8225, 0.5244, 0.8473], ["Si", 0.2407, 0.4172, 0.5949], ["O", 0.3589, 0.585, 0.5891], ["O", 0.0523, 0.8357, 0.328], ["O", 0.1539, 0.2137, 0.7814], ["O", 0.8921, 0.316, 0.7016], ["O", 0.2255, 0.6189, 0.4262], ["O", 0.3436, 0.7337, 0.5227], ["O", 0.8497, 0.1778, 0.7754], ["Si", 0.4082, 0.1403, 0.3323], ["Si", 0.2064, 0.7475, 0.4119], ["O", 0.7647, 0.8968, 0.7672], ["Si", 0.0928, 0.9912, 0.3245], ["O", 0.4583, 0.6594, 0.3944], ["O", 0.2021, 0.8113, 0.4597], ["O", 0.439, 0.5823, 0.8889], ["Si", 0.096, 0.0855, 0.7474], ["O", 0.709, 0.7968, 0.3366], ["Si", 0.7306, 0.7881, 0.6057], ["O", 0.2794, 0.4484, 0.823], ["O", 0.6991, 0.204, 0.6383], ["O", 0.5895, 0.7665, 0.624], ["O", 0.9533, 0.7058, 0.6201], ["O", 0.7871, 0.9054, 0.5686], ["O", 0.8007, 0.0606, 0.3371], ["O", 0.7098, 0.6524, 0.581], ["Si", 0.7055, 0.7341, 0.7761], ["O", 0.5584, 0.8917, 0.3079], ["O", 0.6164, 0.6554, 0.7318], ["O", 0.1027, 0.395, 0.5722], ["O", 0.2284, 0.8928, 0.7472], ["O", 0.8756, 0.448, 0.7716], ["Si", 0.4331, 0.7109, 0.6289], ["O", 0.3454, 0.3977, 0.3058], ["O", 0.7823, 0.9361, 0.261], ["O", 0.2324, 0.5429, 0.3427], ["O", 0.6311, 0.0201, 0.4879], ["O", 0.8259, 0.8191, 0.6505], ["O", 0.6477, 0.2216, 0.7268], ["Al", 0.4124, 0.8883, 0.3226], ["O", 0.6652, 0.382, 0.4157], ["Si", 0.7091, 0.9188, 0.3101], ["O", 0.7023, 0.1504, 0.4114], ["O", 0.1025, 0.5981, 0.6066], ["O", 0.4175, 0.1501, 0.7635], ["O", 0.0324, 0.7036, 0.7913], ["O", 0.4183, 0.8439, 0.6267], ["Si", 0.9475, 0.1267, 0.3595], ["Si", 0.1847, 0.5948, 0.2958], ["Si", 0.3003, 0.5616, 0.3952], ["O", 0.6555, 0.3262, 0.9034], ["Si", 0.8793, 0.7177, 0.6657], ["Si", 0.9994, 0.6805, 0.3406], ["O", 0.6179, 0.6982, 0.8221], ["O", 0.5738, 0.5216, 0.3562], ["O", 0.0517, 0.2619, 0.3346], ["Al", 0.5695, 0.3692, 0.4703], ["Si", 0.607, 0.2121, 0.4141], ["Si", 0.3547, 0.936, 0.642], ["O", 0.8694, 0.3895, 0.5789], ["Si", 0.3457, 0.4807, 0.6848], ["O", 0.419, 0.0311, 0.3022], ["O", 0.8743, 0.0666, 0.4941], ["O", 0.9682, 0.0788, 0.7215], ["O", 0.1714, 0.8211, 0.5589], ["O", 0.692, 0.6918, 0.9076], ["O", 0.0472, 0.013, 0.2743], ["O", 0.4807, 0.474, 0.6721], ["Si", 0.5592, 0.0933, 0.5088], ["O", 0.5549, 0.6508, 0.5154], ["O", 0.6301, 0.1922, 0.5519], ["Si", 0.7383, 0.1958, 0.6904], ["O", 0.007, 0.0245, 0.3604], ["O", 0.2944, 0.3321, 0.5686], ["O", 0.5915, 0.5248, 0.2677], ["Al", 0.7183, 0.5309, 0.3808], ["O", 0.2023, 0.5763, 0.8779], ["Al", 0.1946, 0.7186, 0.5076], ["O", 0.316, 0.8295, 0.372], ["Al", 0.0067, 0.0884, 0.4558], ["O", 0.0786, 0.4021, 0.7688], ["Al", 0.6254, 0.7142, 0.3848], ["Si", 0.6674, 0.4011, 0.8557], ["Si", 0.0279, 0.483, 0.5668], ["Al", 0.1861, 0.188, 0.5391], ["O", 0.8413, 0.5781, 0.3411], ["O", 0.0662, 0.6248, 0.3034], ["O", 0.8713, 0.7711, 0.2372], ["O", 0.5578, 0.2034, 0.4697], ["O", 0.9593, 0.0028, 0.1938], ["O", 0.9818, 0.7726, 0.7085], ["O", 0.4081, 0.0293, 0.6867], ["O", 0.5824, 0.4079, 0.7412], ["Al", 0.1921, 0.3836, 0.309], ["O", 0.6255, 0.2982, 0.8128], ["Si", 0.0682, 0.825, 0.7557], ["O", 0.374, 0.6336, 0.6765], ["O", 0.2929, 0.4758, 0.4938], ["O", 0.7991, 0.6606, 0.7808], ["O", 0.418, 0.3509, 0.4559], ["Si", 0.2932, 0.9864, 0.5524], ["H", 0.0348, 0.0928, 0.1951], ["H", 0.7917, 0.7036, 0.2528], ["H", 0.3862, 0.7404, 0.2631], ["H", 0.5685, 0.4839, 0.238], ["H", 0.7186, 0.2973, 0.9109], ["H", 0.7848, 0.7193, 0.902], ["H", 0.1786, 0.5934, 0.9076], ["H", 0.2482, 0.3132, 0.9164]]}, "definitions": "The barrier for holes is the channel's valence edge less the insulator's, and that for electrons is the insulator's conduction edge less the channel's. By our own rule, the glass's valence edge passes over one filled level for every 20 anions, which in oxides usually puts it 0.2 to 0.7 eV under the highest, and with nitrogen can put it further. Its conduction edge passes over up to as many empty levels that are spread over fewer than ten atoms.", "run_times": ["r²SCAN and HSE06 on the channel in our DFT code, 2 runs (3 to 12 atoms): 10 to 58 s each on 16 vCPUs (AMD EPYC).", "melt, quench and vibrations of the glass with PET-MAD, 6 runs (116 atoms): 2,184 to 2,346 s each on 4 vCPUs (AMD EPYC).", "r²SCAN relaxation of the glass in our DFT code, 6 runs (116 atoms): 107 to 225 s each on 16 vCPUs (AMD EPYC, Intel Xeon).", "levels of the glass in our DFT code, once with HSE06 and twice with dielectric-dependent PBE0, 6 runs (116 atoms): 189 to 423 s each on 16 vCPUs (AMD EPYC).", "melt and quench of the film with PET-MAD, 16 runs (157 atoms): 2,177 to 3,056 s each on 4 vCPUs (AMD EPYC).", "relaxation of the sheet on the film with PET-MAD and D3, 16 runs (193 atoms): 630 to 1,792 s each on 4 vCPUs (AMD EPYC).", "r²SCAN+rVV10 relaxation of the stack in our DFT code, 16 runs (193 atoms): 75 to 249 s each on 16 vCPUs (AMD EPYC, Intel Xeon)."]}